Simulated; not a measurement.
{"formula": "BiSb3Se6", "space_group": "P2_1/m", "property": "lattice thermal conductivity", "of": {"temperature_K": 600}, "method": {"name": "the phonons' Boltzmann equation with three-phonon, four-phonon and isotope scattering, and wave-like tunnelling between branches, on forces from r²SCAN+rVV10", "program": "The DFT code, phono3py 4.13 and FourPhonon 1.3, with our own scripts for the force constants", "known_error": "In our tests near 300 K, some in PBEsol, crystals that were too anharmonic for this method or had imaginary modes came out at 0.3 to 4 times the measured value."}, "notes": ["Bi and Sb are ordered here on sites with like surroundings, over which a real sample may mix them at random. The conductivity is the ordered model's. Scattering by disorder is left out, so the disordered alloy's may be several times lower, above all where it mixes unlike masses.", "An element's sites are numbered in the order in which the structure lists them.", "Wavevectors q are in the reciprocal axes of the conventional cell.", "The vibrations are calculated without spin–orbit coupling, which can shift them with such heavy atoms.", "The remaining notes are on the crystal's structure and ground state.", "The ground state's band edges weren't searched for again with spin–orbit coupling, so its gap with that may be too wide. The ground state's two gaps alone don't show whether spin–orbit coupling has inverted the bands.", "Without spin–orbit coupling, the gap in r²SCAN+rVV10 of a compound of Pb, Bi or Po can be far wider than the real one, as it is in PbTe and Bi₂Te₃.", "With spin–orbit coupling a gap in r²SCAN+rVV10 is usually too narrow, unless the bands are inverted, so it needn't be nearer the real one than the gap without."], "caution": "Some of these results are doubtful; see the notes after them.", "structure": {"cell": {"a": 11.912, "b": 4.034, "c": 12.282, "beta": 105.68}, "sites": [["Bi", "2e", 0.1757, 0.25, 0.4963], ["Sb", "2e", 0.3521, 0.25, 0.9323], ["Sb", "2e", 0.5865, 0.25, 0.6448], ["Sb", "2e", 0.9426, 0.25, 0.1678], ["Se", "2e", 0.1313, 0.25, 0.9836], ["Se", "2e", 0.2521, 0.25, 0.2946], ["Se", "2e", 0.5859, 0.25, 0.9066], ["Se", "2e", 0.6128, 0.25, 0.4397], ["Se", "2e", 0.7589, 0.25, 0.2428], ["Se", "2e", 0.975, 0.25, 0.6204]], "relaxed_in": "r²SCAN+rVV10", "starting_structure": "a calculated one from the Alexandria database"}, "values": {"conductivity_W_per_m_K": null}, "ground_state": {"method": "r²SCAN+rVV10", "program": "dft", "energy_above_hull_meV_per_atom": 23, "magnetic_order": "none"}, "notes_on_the_results": {"notes": ["The conductivity isn't settled, since at 600 K the calculated widths of its phonons are on average 15.1% of their frequencies, counting none as over 100%, and we trust this perturbation theory only up to 8%. The fitted force constants give no imaginary phonon.", "The solution itself came to 0.43 W/(m K), as a mean over directions. That and the figures below may be far off, and count as no values. In our tests, crystals that were too anharmonic mostly came out at 0.4 to 0.9 times their measured conductivities, but CuI at 4 times. The force constants were fitted to the forces in 70 randomly displaced supercells, with Born charges found by perturbation theory with r²SCAN.", "By direction, the solution came to 0.39 W/(m K) along a, 0.65 along b and 0.23 along c, and its principal values are 0.22, 0.41 and 0.65. The lowest lies 6° from c.", "The heat capacity is 1.45 MJ/(m³ K). In displacements as large as classical thermal motion's, the cubic forces are 28% of the harmonic ones. The strongest bonds set that figure, which says little of a loosely held atom. Over all the modes, most of which carry little heat, the phonons' widths are on average 15.1% of their frequencies. Four-phonon collisions make 20% of the scattering of those that carry the heat.", "Half of the heat is carried by phonons below 33 cm⁻¹, and nine tenths below 103, in a spectrum that reaches 215. Half is carried by free paths of over 1.6 nm, in modes that hold 2.3% of the heat capacity. Half is carried by phonons that are faster than 1.2 km/s, and half by those that live longer than 1.3 ps. These medians follow whichever modes still carry the heat, so more scattering can raise them. Those figures are of the mean over directions. In the worst one, half of the heat is carried by modes that hold 0.60% of the heat capacity, and the carriers' velocities have a median component that way of 0.56 km/s, and their lifetimes a median of 1.5 ps. In the best, those are 2.7%, 1.1 km/s and 1.1 ps.", "By frequency, in steps of 20 cm⁻¹ from zero, the shares of the heat are 28, 31, 17, 9, 4, 3, 1 and 2%, with 4% above 160. By branch, counted from the lowest at each wavevector, the first 6 carry 13, 18, 9, 8, 5 and 4%, and the other 54 together 43%.", "These are the 8 modes with the largest shares of the heat on this mesh of 325 wavevectors, each with its number of equivalent wavevectors, its frequency, speed and lifetime, and their joint share: branch 2 at q = (0, 0, 1/5), ×2, 6 cm⁻¹, 1.9 km/s, 14 ps, 2.6%; branch 4 at q = (1/5, 1/13, −1/5), ×4, 26 cm⁻¹, 3.0 km/s, 3.0 ps, 2.5%; branch 2 at q = (1/5, 0, −1/5), ×2, 9 cm⁻¹, 1.7 km/s, 15 ps, 2.4%; branch 2 at q = (1/5, 0, 0), ×2, 11 cm⁻¹, 1.9 km/s, 12 ps, 2.3%; branch 1 at q = (0, 0, 1/5), ×2, 5 cm⁻¹, 1.4 km/s, 20 ps, 1.9%; branch 2 at q = (0, 1/13, 0), ×2, 12 cm⁻¹, 1.9 km/s, 7.7 ps, 1.8%; branch 2 at q = (0, 1/13, 1/5), ×4, 12 cm⁻¹, 1.7 km/s, 5.7 ps, 1.7%; branch 1 at q = (1/5, 0, 0), ×2, 5 cm⁻¹, 1.2 km/s, 18 ps, 1.4%. The modes nearest Γ also stand for the longer waves that the mesh misses, so their shares, and those of the lowest frequencies, depend on the mesh. The four-phonon rates are sampled at random, so the lifetime and share of a mode that is scattered mostly that way can be far off.", "It would be 10% higher without four-phonon scattering, the same with one isotope of each element, and 2% lower by relaxation times, which treat every collision as resisting the flow. Tunnelling between modes gives 64% of it, or 0.28 W/(m K), which is left out of the shares of the heat above. Our own correction for the longest sound waves, which phono3py's mesh samples poorly, gives 4% of the conductivity. In grains of 100 nm, whose walls scatter every phonon, it is 0.42 W/(m K), or 98% as much. That includes 0.28 W/(m K) of tunnelling, which was calculated again with the walls' scattering added to the modes' widths. Of the heat in those grains, tunnelling aside, half is carried below 36 cm⁻¹ and nine tenths below 107, and the lowest three branches carry 37%. With tunnelling, the conductivity within such a grain is 0.37 W/(m K) along a, 0.64 along b and 0.22 along c. Tunnelling isn't calculated again for the mean values without four-phonon scattering and with one isotope of each element, but is held at 0.28 W/(m K).", "By the fitted force constants, the lowest optical mode at Γ is 21 cm⁻¹, moving the atoms mostly along b, with 49% of its kinetic energy on Sb (17% on Sb2 and 17% on Sb1) and 41% on Se (10% on Se2); and the lowest mode of the waves that double the cell, at q = (0, 0, 1/2), is 9 cm⁻¹, moving the atoms mostly along b, with 46% of its kinetic energy on Se (15% on Se2 and 15% on Se4), 29% on Bi and 26% on Sb (23% on Sb2). Under 40 cm⁻¹ the fit can be off by tens of cm⁻¹, and can hide a weak instability. A mode can be low because its atoms are heavy, so these shares needn't show which atom is held most loosely.", "At 600 K its phonons are strongly damped. Heat then also shifts their frequencies, which is left out, and can change the value by a third or more.", "In its harmonic spectrum, by frozen waves, a mode at Γ or on the zone's boundary is too soft, beside the calculation's noise, to be sure of its frequency or that it's real."]}, "run_times": {"this_property": ["Drawing of randomly displaced supercells: 2 s on 4 vCPUs (AMD EPYC).", "r²SCAN+rVV10 single point, 40 runs: from 19 s (80 atoms, 4 k-points) to 74 s (100 atoms, 2×2×2 k-mesh) on 16 vCPUs, summing to 26 min.", "r²SCAN+rVV10 single point, 28 runs: from 57 s (80 atoms, 4 k-points) to 5.3 min (100 atoms, 4 k-points) on 4 vCPUs, summing to 62 min.", "r²SCAN+rVV10 single point, 6 runs: from 3 s (80 atoms, 4 k-points) to 5 s (100 atoms, 2×2×2 k-mesh) on one H100 GPU, summing to 21 s.", "r²SCAN DFPT permittivity and Born charges with their ground state (20 atoms, 48 k-points, 144-point k-mesh for the density and further k-points of its own for the field's response): 22 s on one H100 GPU.", "phono3py and FourPhonon, phonon Boltzmann transport with three-phonon scattering and randomly sampled four-phonon processes, after a fit of force constants to given forces (20 atoms, 325 three-phonon q-points): 6.5 min on 16 vCPUs (Intel Xeon).", "Together these used 13 vCPU-hours and 43 s of an H100."]}}